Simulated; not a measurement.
{"formula": "Sr2OBrCl", "space_group": "C2/m", "property": "Bader charges", "method": {"name": "r²SCAN+rVV10, with Bader's analysis of the density", "program": "our DFT code", "known_error": "In our tests on over 100 crystals, our DFT code's and VASP's mean charges of an element differed by 0.01 e in the median, and by about 0.3 e at most, in perchlorates, where our DFT code's match a calculation with all the electrons."}, "notes": ["A Bader charge is not an oxidation state: in a salt it's usually smaller, and in an alloy it also counts how the atoms share the space.", "Our own script averages the atoms' charges, and gives any maximum of the density on a bond between two like atoms of a non-metal or metalloid to those atoms.", "The remaining notes are on the crystal's structure and ground state.", "The gap in r²SCAN+rVV10 is typically 20 to 30% too narrow, by our tests."], "structure": {"cell": {"a": 15.252, "b": 4.113, "c": 10.916, "beta": 129.15}, "sites": [["Sr", "4i", 0.0183, 0, 0.3342], ["Sr", "4i", 0.318, 0, 0.9467], ["O", "4i", 0.1455, 0, 0.913], ["Br", "4i", 0.353, 0, 0.3614], ["Cl", "4i", 0.4125, 0, 0.7715]], "relaxed_in": "r²SCAN+rVV10", "starting_structure": "a calculated one from the Alexandria database"}, "values": {"mean_charges_e": {"Sr": 1.57, "O": -1.48, "Br": -0.83, "Cl": -0.83}, "mean_basin_volumes_Å3": {"Sr": 19.1, "O": 18.3, "Br": 38.8, "Cl": 35.5}}, "ground_state": {"method": "r²SCAN+rVV10", "program": "our DFT code", "energy_above_hull_meV_per_atom": 71, "magnetic_order": "none"}, "run_times": {"this_property": ["Our DFT code, r²SCAN+rVV10 single point with Bader charges (10 atoms, 160 k-points): 11 s on 16 vCPUs (Intel Xeon)."]}}